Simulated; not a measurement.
{"reaction": "Al(OH) → Al + OH", "what": "Loss of OH from hydroxoaluminium as a radical, in the gas", "ligands": {"OH": "hydroxo"}, "about": "Each species is calculated as one uncharged molecule in vacuum, in its lowest form found, whatever its form in a real solid, liquid or vapour. Molecules are chosen to fill series, and some have never been made.", "series": ["Loss of OH from M(OH) as a radical, in the gas", "Loss of X from AlX as a radical, in the gas", "Loss of OH from Al(OH)ₙ as a radical, in the gas"], "method": {"program": "The DFT code, in Gaussian basis sets, with all electrons and scalar relativity (X2C).", "structures": "Shapes, conformers and spins were searched with the learned potential OrbMol-v2. The lowest few of each spin were then relaxed in PBE0-D3(BJ), which also gave the harmonic vibrations. That used x2c-TZVPPall on C and H, and the energies' basis on other atoms.", "energies": "Single points on those structures, each with a search for lower electronic states, in x2c-TZVPPall (quadruple zeta from K on) with added diffuse functions, and with no counterpoise correction. Open shells are unrestricted, and so is a singlet where that lowers it. Each species has the spin that is lowest in ωB97M-V, which is the main method. ωB97M(2) is a double hybrid.", "CCSD(T)": "On restricted Hartree–Fock orbitals, in x2c-TZVPPall, plus MP2's change on going to x2c-QZVPPall with added diffuse functions. Hf to Hg instead have cc-pwCVTZ-PP and cc-pwCVQZ-PP, with core potentials. The valence is correlated, with any shells just under it, and the rest is frozen. It isn't extrapolated to a complete basis.", "thermal_terms": "An ideal gas at 1 bar, of rigid rotors with PBE0-D3(BJ)'s unscaled harmonic vibrations. The entropy of modes under about 100 cm⁻¹ is damped by Grimme's formula. Only one conformer counts, so entropies and free energies of floppy molecules are rough. All the methods share these terms, and the spin–orbit shift.", "charges_and_bond_orders": "Intrinsic charges and spin populations come from the DFT code's own form of intrinsic atomic orbitals, and bond orders are Wiberg–Mayer indices in similar orbitals.", "spin_orbit_coupling": "Only degenerate radicals' first-order lowering is counted, from their PBE0 orbitals, or for a free atom from the DFT code's built-in PBE atom."}, "check_against_measurements": "This reaction counts as unchecked, as the check had too few cases like it. On 36 measured main-group bond enthalpies (nearly all to H, halogens or alkyls, and none of them to Ga or In), ωB97M-V is off by a mean of 10 kJ/mol (3.1%), and passes the marks that were set beforehand.", "check_of_the_search": "Of 139 random reactions that were searched again, with 2.5 times the effort and other random starts, 0 of 263 species and 2 of 32 saddles came out over 4 kJ/mol lower. The largest fall in a barrier was 41 kJ/mol (13%). The reaction enthalpies moved by a mean of 0.1 kJ/mol (0.04%). That leaves out 1 whose repeat hadn't ended.", "products_less_reactants": {"enthalpy_at_298_K_kJ_per_mol": {"ωB97M-V": 553.3, "PBE0-D3(BJ)": 526.6, "r²SCAN-D4": 532.1, "ωB97M(2)": 550.0, "CCSD(T)": 541.4}, "agreement": "The 5 values agree on its sign. They span 27 kJ/mol, or 5% of ωB97M-V's.", "its_parts_kJ_per_mol": {"ωB97M-V electronic energy": 558.0, "spin–orbit shift": -1.7, "PBE0-D3(BJ) zero-point energy": -7.1, "heating to 298 K": 4.1}, "PBE0-D3(BJ)_entropy_at_298_K_J_per_mol_K": 113, "ωB97M-V_Gibbs_energy_at_1_bar_kJ_per_mol": {"298 K": 520, "500 K": 496, "700 K": 472}, "D3(BJ)_dispersion's_part_of_PBE0's_value_kJ_per_mol": 2.3}, "the_broken_bond_in_PBE0-D3(BJ)": {"ligand": "OH", "distances_Å": {"Al–O": 1.678}, "bond_order": 0.96, "relaxed_force_constant_N_per_m": 264, "ligand's_intrinsic_charge_e": -0.51, "ligand's_Bader_charge_e": -0.89, "electronic_energy_to_part_the_unrelaxed_fragments_kJ_per_mol": 531, "their_relaxation_afterwards_kJ_per_mol": {"the rest": 0, "the ligand": -1}}, "ceilings_on_the_rate": {"method": "A rough ceiling, as no path was searched: the equilibrium constant, times the rate at which the two products would rejoin if every collision of hard spheres 5 Å across did so, and at most kT/h. A barrier to rejoining, a change of spin or the need to line up makes the real rate lower, perhaps by powers of ten. It's the forward rate alone, in the high-pressure limit, so a small molecule at a reactor's pressure can be far slower, and a surface far faster. The rates aren't checked against measurements, and an error of 10 kJ/mol changes one 8-fold at 300 °C. The methods share their entropies, whose error can be tenfold too, and isn't in the spread.", "200 °C": {"log10_of_the_rate_per_s": {"ωB97M-V": -45.0, "PBE0-D3(BJ)": -42.1, "r²SCAN-D4": -42.7, "ωB97M(2)": -44.7, "CCSD(T)": -43.7}, "spread_across_methods_in_powers_of_ten": 2.9, "in_ωB97M-V": {"set_by": "the products' parting", "ΔH_kJ_per_mol": 554, "log10_of_the_prefactor_of_exp(−ΔH/RT)_per_s": 16.1}}, "300 °C": {"log10_of_the_rate_per_s": {"ωB97M-V": -34.4, "PBE0-D3(BJ)": -31.9, "r²SCAN-D4": -32.5, "ωB97M(2)": -34.1, "CCSD(T)": -33.3}, "spread_across_methods_in_powers_of_ten": 2.4, "in_ωB97M-V": {"set_by": "the products' parting", "ΔH_kJ_per_mol": 555, "log10_of_the_prefactor_of_exp(−ΔH/RT)_per_s": 16.2}}, "400 °C": {"log10_of_the_rate_per_s": {"ωB97M-V": -26.9, "PBE0-D3(BJ)": -24.8, "r²SCAN-D4": -25.2, "ωB97M(2)": -26.6, "CCSD(T)": -26.0}, "spread_across_methods_in_powers_of_ten": 2.1, "in_ωB97M-V": {"set_by": "the products' parting", "ΔH_kJ_per_mol": 555, "log10_of_the_prefactor_of_exp(−ΔH/RT)_per_s": 16.2}}}, "species": [{"species": "Al(OH)", "name": "hydroxoaluminium", "formula": "HAlO", "spin": "singlet", "spins_tried": ["singlet", "triplet"], "starts_relaxed": {"by the learned potential": 14, "by DFT, until clearly higher": 6}, "in_PBE0-D3(BJ)": {"bonds_to_the_centre": [{"ligand": "OH", "count": 1, "distances_Å": {"Al–O": 1.678}, "bond_order": 0.96, "relaxed_force_constant_N_per_m": 264, "ligand's_intrinsic_charge_e": -0.51}], "centre's_charge_e": {"intrinsic": 0.51, "Bader": 0.89}, "dipole_moment_D": 1.0, "highest_filled_level_eV": -6.63, "orbital_gap_eV": 5.72, "zero_point_energy_kJ_per_mol": 29.6, "entropy_at_298_K_J_per_mol_K": 235, "strongest_harmonic_infrared_bands_[cm⁻¹,km/mol]": [[835, 148], [4024, 69]], "atoms_Å": "Al 0.000 0.000 0.000; O 0.152 -1.435 -0.856; H 0.265 -2.343 -1.111"}}, {"species": "Al", "name": "aluminium atom", "formula": "Al", "spin": "doublet", "⟨S²⟩_in_ωB97M-V": 0.751, "spins_tried": ["doublet", "quartet"], "in_PBE0-D3(BJ)": {"centre's_intrinsic_spin_population": 1.0, "dipole_moment_D": 0.0, "highest_filled_level_eV": -3.89, "orbital_gap_eV": 1.89, "zero_point_energy_kJ_per_mol": 0.0, "entropy_at_298_K_J_per_mol_K": 165, "atoms_Å": "Al 0.000 0.000 0.000"}}, {"species": "OH", "name": "hydroxyl radical", "formula": "HO", "smiles": "[OH]", "spin": "doublet", "⟨S²⟩_in_ωB97M-V": 0.753}], "run_times": ["search over shapes, conformers and spins, with the learned potential OrbMol-v2, 2 runs (2 to 3 atoms): 10 to 14 s each on 4 vCPUs (Intel Xeon).", "PBE0-D3(BJ) relaxations and vibrations, in the DFT code, 3 runs (1 to 3 atoms): 5 to 29 s each on 4 vCPUs (AMD EPYC).", "single points in four functionals, with PBE0's charges and bond orders, in the DFT code, 3 runs (1 to 3 atoms): 8 to 20 s each on 4 vCPUs (AMD EPYC).", "CCSD(T) in a triple-zeta basis, and MP2 in a quadruple-zeta one, in the DFT code, 3 runs (1 to 3 atoms): 3 to 4 s each on 4 vCPUs (AMD EPYC).", "PBE0-D3(BJ) single points of the two unrelaxed fragments, in the DFT code (1 atoms): 3 s on 4 vCPUs (AMD EPYC)."]}